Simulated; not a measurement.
{"formula": "Cs2CuCl2F4", "space_group": "I4/mmm", "property": "Bader charges", "method": {"name": "r²SCAN, with Bader's analysis of the density", "program": "our DFT code", "known_error": "In our tests on over 100 crystals, our DFT code's and VASP's mean charges of an element differed by 0.01 e in the median, and by about 0.3 e at most, in perchlorates, where our DFT code's match a calculation with all the electrons."}, "notes": ["A Bader charge is not an oxidation state: in a salt it's usually smaller, and in an alloy it also counts how the atoms share the space.", "Our own script averages the atoms' charges, and gives any maximum of the density on a bond between two like atoms of a non-metal or metalloid to those atoms.", "The remaining notes are on the crystal's structure and ground state.", "r²SCAN can choose the wrong magnetic order, or give one to a crystal that really has none."], "caution": "The crystal's structure or ground state is in some doubt; see the notes after the results.", "values": {"mean_charges_e": {"Cs": 0.91, "Cu": 1.35, "Cl": -0.08, "F": -0.75}, "mean_basin_volumes_Å3": {"Cs": 33.0, "Cu": 9.6, "Cl": 24.9, "F": 15.4}}, "structure": {"cell": {"a": 7.019, "c": 7.59}, "sites": [["Cs", "4d", 0, 0.5, 0.25], ["Cu", "2a", 0, 0, 0], ["Cl", "4e", 0, 0, 0.3637], ["F", "8h", 0.1876, 0.1876, 0]], "relaxed_in": "r²SCAN", "starting_structure": "a calculated one from the Alexandria database"}, "ground_state": {"method": "r²SCAN", "program": "our DFT code", "energy_above_hull_meV_per_atom": 58, "magnetic_order": "antiferromagnetic"}, "notes_on_the_results": {"notes": ["The remaining notes are on the crystal's structure and ground state.", "Without a U, the gap in r²SCAN of a compound with moments on an open d shell can be several times too narrow."]}, "run_times": {"this_property": ["Our DFT code, r²SCAN single point with Bader charges (18 atoms, 108 k-points, spin-polarised): 30 s on 16 vCPUs (Intel Xeon)."]}}